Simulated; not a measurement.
{"formula": "Cs3TaSe4", "space_group": "Pnma", "property": "Bader charges", "method": {"name": "r²SCAN+rVV10, with Bader's analysis of the density", "program": "our DFT code", "known_error": "In our tests on over 100 crystals, our DFT code's and VASP's mean charges of an element differed by 0.01 e in the median, and by about 0.3 e at most, in perchlorates, where our DFT code's match a calculation with all the electrons."}, "notes": ["A Bader charge is not an oxidation state: in a salt it's usually smaller, and in an alloy it also counts how the atoms share the space.", "Our own script averages the atoms' charges, and gives any maximum of the density on a bond between two like atoms of a non-metal or metalloid to those atoms.", "The values leave out spin–orbit coupling.", "The remaining notes are on the crystal's structure and ground state.", "The gap in r²SCAN+rVV10 is typically 20 to 30% too narrow, by our tests."], "structure": {"cell": {"a": 10.24, "b": 11.835, "c": 10.239}, "sites": [["Cs", "4c", 0.1452, 0.25, 0.093], ["Cs", "8d", 0.0461, 0.5397, 0.2931], ["Ta", "4c", 0.2203, 0.25, 0.5201], ["Se", "4c", 0.0033, 0.25, 0.4305], ["Se", "4c", 0.2059, 0.25, 0.7531], ["Se", "8d", 0.1675, 0.5825, 0.9527]], "relaxed_in": "r²SCAN+rVV10", "starting_structure": "a calculated one from the Open Quantum Materials Database"}, "values": {"mean_charges_e": {"Cs": 0.8, "Ta": 1.82, "Se": -1.06}, "mean_basin_volumes_Å3": {"Cs": 39.5, "Ta": 16.1, "Se": 43.5}}, "ground_state": {"method": "r²SCAN+rVV10", "program": "our DFT code", "energy_above_hull_meV_per_atom": 0, "magnetic_order": "none"}, "run_times": {"this_property": ["Our DFT code, r²SCAN+rVV10 single point with Bader charges (32 atoms, 36 k-points): 53 s on 16 vCPUs (AMD EPYC)."]}}